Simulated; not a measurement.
{"formula": "MgPd2PtO6", "space_group": "Cmmm", "property": "point defect", "of": {"defect": "interstitial Pd"}, "method": {"name": "r²SCAN supercell at one k-point, searched from several starting structures in PBEsol, corrected for its size, and set against HSE06's band edges", "program": "VASP 6.6.1, with our DFT code for the band edges and the permittivity, and pydefect 0.10.1 for the correction", "known_error": "This sort of defect wasn't checked systematically, but donors' levels deeper than 0.1 eV were 0.4 eV from measured ones on average, and anion vacancies' 0.6 eV; formation energies were 0.5 eV off for Schottky and Frenkel pairs, nearly all in halides, and a like calculation of neutral oxygen vacancies was 0.8 eV off; those tests had no host whose gap r²SCAN closes."}, "notes": ["Charges from +4 to 0 were calculated, in a supercell of 80 atoms whose images lie 9.5 Å apart. There, at one mean-value k-point, away from Γ, VASP relaxed 21 defect structures with PBEsol, and then, with r²SCAN, the best at each charge that the defect held. A relaxation stops, often at its first step in the second functional, once it is predicted to gain under 4 meV more in the first or 8 meV in the second, and that gain is counted. One that runs out of steps may have up to 50 meV left. The size correction (after Kumagai and Oba) uses a static permittivity of 18 to 28 by axis, from our DFT code's perturbation theory with r²SCAN. That functional gives this crystal a direct gap of only 0.07 eV, so the permittivity is a rough one, from a coarse k-mesh that avoids the points of high symmetry.", "Where Pd has a partly filled d or f shell, its levels are less sure, since r²SCAN misplaces such a shell.", "Each charge's spin was chosen at a k-point that splits degenerate levels, and in PBEsol unless another came close there, so a higher one may be the true one. Only its likeliest places were calculated, so a lower one may have been missed. Only the nearest neighbours are listed, so longer bonds may be left out."], "caution": "Some of these results are doubtful; see the notes after them.", "structure": {"cell": {"a": 7.094, "b": 9.887, "c": 3.153}, "sites": [["Mg", "2a", 0, 0, 0], ["Pd", "4f", 0.25, 0.25, 0.5], ["Pt", "2b", 0.5, 0, 0], ["O", "4j", 0, 0.149, 0.5], ["O", "8p", 0.2101, 0.3737, 0]], "relaxed_in": "r²SCAN", "starting_structure": "a calculated one from the Open Quantum Materials Database"}, "values": {"host_band_gap_eV": 0.49, "stable_charges": [1, 0], "further_charges_may_be_stable": true, "transition_levels": [{"charges": "+1/0", "above_valence_band_eV": null, "below_conduction_band_eV": null}], "formation_energy_with_fermi_level_at_valence_band_top_eV": {"+1": 4.48, "0": null}, "formation_energy_with_fermi_level_in_mid_gap_eV": 4.72, "growth_for_these_energies": {"chemical_potentials_from_elements_at_0_K_eV": {"Pd": -0.66}, "in_equilibrium_with": ["the phases into which the crystal would decompose, in its place", "solid MgPd₃O₆ (structure by analogy)", "solid PdO from the Materials Project", "solid Mg₆PdO₈ (structure by analogy)"]}, "unpaired_electrons": {"+1": 1}}, "ground_state": {"method": "r²SCAN", "program": "our DFT code", "energy_above_hull_meV_per_atom": 39, "magnetic_order": "none"}, "notes_on_the_results": {"notes": ["Aligned by the mean electrostatic potential, HSE06's valence-band top lies 0.32 eV below r²SCAN's, and its conduction-band bottom 0.16 eV above r²SCAN's, whose gap is 0.01 eV with the supercell's settings. Since its bands meet or nearly do, r²SCAN's edges needn't be the same states as HSE06's, so whatever rests on them is rough. Spin–orbit coupling is left out, and may narrow that gap by up to a few tenths of an eV. Unless it is said below, a deep level stays put while those edges move, so its depth changes by that edge's shift.", "The level (+1/0) isn't given: a further electron may well be held like the one before it, but this method can't show how deeply. It isn't known whether the defect can turn negative.", "At a charge of +1, with one unpaired electron and 55% of the atoms' spin on two Pd and one O, it has 3 O at 1.95 to 2.05 Å, and one Pd atom has moved 1.0 Å away from it.", "At a charge of 0 it or the atoms near it can rearrange, but the best such structure that was found misses being stable by 0.28 eV where it comes nearest: it has 2 O at 1.99 to 2.03 Å and 2 Pd at 2.34 to 2.37 Å, and one Pd atom has moved 1.0 Å away from it.", "By these energies the crystal can't form from O₂ at 1000 K and 1 bar (−1.10 eV for O), so, of the growths that its competing phases allow, the one that needs the least of that gas is taken, whether or not it is the best. These energies put the crystal 39 meV per atom above its competing phases of other formulas, so it is taken as level with them, which narrows the chemical potentials' range or fixes them. From its element at 0 K, whatever else that would form, it costs 0.66 eV less.", "These further numbers aren't settled. By r²SCAN's own states, at +4, +3, +2, +1 and 0, (+1/0) lies 0.25 eV inside the conduction band.", "These numbers aren't settled, and are only for information. With the Fermi level at the valence-band top, the formation energy came out at 5.01 eV at a charge of +2 and 4.94 eV or less at 0. A bound isn't a run's energy, but that of the next charge with a weakly bound carrier added.", "With the Fermi level at the valence-band top, the formation energy is 8.04 eV at a charge of +4. By these runs that charge is never stable, and in a larger cell the defect may not keep it.", "The remaining notes are on the crystal's structure and ground state.", "In r²SCAN, a gap as narrow as this crystal's is often half the real one, or less.", "Spin–orbit coupling takes the ground state's density of states at the Fermi level from 0.00 to 0.06 per eV per atom."]}, "run_times": {"this_property": ["Our DFT code, r²SCAN single point, 2 runs (10 atoms): 8 s (105 k-points) and 12 s (360 k-points) on 4 vCPUs (AMD EPYC).", "Our DFT code, HSE06 single point with band energies, 2 runs (10 atoms, 150 k-points, bands at 4 k-points): 76 to 77 s each on 16 vCPUs (AMD EPYC).", "Our DFT code, HSE06 single point (10 atoms, 150 k-points): 38 s on 16 vCPUs (AMD EPYC).", "Our DFT code, r²SCAN single point with band energies (10 atoms, 189 k-points, bands at 4 k-points): 9 s on 4 vCPUs (AMD EPYC).", "Our DFT code, r²SCAN DFPT permittivity and Born charges with their ground state (10 atoms, 105 k-points): 1.7 min on 16 vCPUs (AMD EPYC).", "Our DFT code, r²SCAN DFPT Γ-point phonons with their ground state (10 atoms, 105 k-points): 9.4 min on 16 vCPUs (AMD EPYC).", "pydefect, finite-size charge corrections, 24 runs: 2 to 3 s each on 4 vCPUs, summing to 52 s.", "Its runs, timed or not, include those on the perfect crystal, and any on an element, but not those behind its hull of competing phases."]}}